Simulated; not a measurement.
{"material": "amorphous Si₀.₇Hf₀.₃O₁.₇₁N₀.₁₉ on Si", "family": "amorphous insulators on silicon, germanium and other cubic channels", "design": {"channel": "Si", "host": "Si", "guest": "Hf", "share": 0.3, "nitrogen": 0.1}, "what": "one periodic stack of amorphous Si₀.₇Hf₀.₃O₁.₇₁N₀.₁₉ and Si(001), with two interfaces", "formula": "Hf13N10O87Si118", "method": "A stack is periodic, with two abrupt interfaces on Si(001), and has no native oxide, interlayer, hydrogen or fixed charge. The insulator has just enough extra anions to take the electrons of the faces' cut bonds. The insulator was melted and quenched between the faces by the learned potential PET-MAD, with every mass set to 25 u, under restraints that keep the channel whole, its back bonds free of anions, the anions apart and the film unpolarised. Then r²SCAN relaxed it for up to about eight steps at one k-point, with the channel's inner planes held, and lined up the two sides by the potentials at their atoms. The insulator's edges are medians over 6 cells of the glass alone, which PET-MAD quenched and r²SCAN relaxed. They are from PBE0 with 1/ε∞ of exact exchange, in one snapshot of PET-MAD's zero-point and 300 K vibrations. The channel's edges are HSE06's at r²SCAN's lattice, with the valence edge raised as spin–orbit coupling raises r²SCAN's. The code is our DFT code, but for the channel's lattice and spin–orbit shift and the glass's ε∞, which are VASP's.", "check_against_measurements": {"summary": "This method failed its check, against internal photoemission from one group on 12 channels and photoemission from seven groups on silicon. Between channels, a change in the insulator's conduction edge over the channel's valence edge was 0.68 eV off (root mean square), where 0.5 was allowed and predicting no change gives 0.70. A change of insulator was 0.69 eV off for electrons, against 0.64, and 0.87 for holes, against 0.92. Without silica, both were about twice as far off as predicting no change. Against internal photoemission, the conduction edges of insulators other than silica lay 0.5 eV too low on silicon, on average, and 0.5 eV too high on germanium. Barriers for holes were 0.7 eV too high on average, and Al₂O₃'s and HfO₂'s on silicon 0.9 to 2.3 eV too high. Nine of the alloy channels weren't compared, SiGe among them. The channel's gap, which the barrier for electrons subtracts, is unchecked, as are the density, the permittivity and the bonds.", "properties": {}}, "caveats": ["The potential feels no long-range field, and it sets where the ions near the interface end up, and so the interface's dipole. Melting eight pairs again in r²SCAN moved their mean barriers by up to 0.7 eV, and the standard errors leave that out.", "A stack has a gap if r²SCAN gives it over 0.3 eV at its one k-point. The others are averaged in, and the mean is unsound if they are the majority.", "By our own rule, a cell is partly crystallised if its cations' strongest Bragg peak is over half a perfect crystal's. Glassy ones have 0.15 to 0.4 of it, and some lie between.", "The hybrid's gaps of these glasses can miss those of real films by about 2 eV either way. Silica's is 9.9 eV against a measured 8.9 (Afanas'ev and Stesmans, 2000)."], "against_photoemission": "This very pair wasn't compared. In the check's Si₀.₆Hf₀.₄O₂ on Si, the insulator's conduction edge over the channel's valence edge is 0.28 eV above one group's measured value, and the barrier for holes is 1.22 eV above one group's measured value. Nitrogen moves the valence edge, and this design may miss by another amount.", "this_stack": {"electron_barrier_ev": 2.536, "hole_barrier_ev": 3.937, "r2scan_gap_at_one_k_point_ev": 1.227}, "mean_of_all_stacks": {"electron_barrier_ev": 2.435, "hole_barrier_ev": 4.039, "percent_with_a_gap": 90.0}, "partly_crystallised": false, "strongest_bragg_peak_of_the_cations": 0.227, "mean_atom_of_the_channel_faces": {"bonds_to_insulator_anions": 2.0, "bonds_to_insulator_cations": 0.0, "bonds_along_the_face": 0.0, "share_with_under_four_bonds": 0.0}, "largest_force_left_ev_angstrom": 0.095, "quench_ps": 13.8, "structure_from_learned_potential": {"lattice_angstrom": [[10.88, 0.0, 0.0], [0.0, 10.88, 0.0], [0.0, 0.0, 31.059]], "sites_fractional": [["Si", 0.9907, 0.9592, 0.4403], ["Si", 0.2834, 0.277, 0.44], ["Si", 0.9841, 0.5197, 0.4323], ["Si", 0.2164, 0.6968, 0.4486], ["Si", 0.5246, 0.0206, 0.4362], ["Si", 0.7399, 0.2204, 0.4374], ["Si", 0.5076, 0.4642, 0.4385], ["Si", 0.7728, 0.7703, 0.4317], ["Si", 0.1202, 0.3728, 0.3987], ["Si", 0.3764, 0.127, 0.3951], ["Si", 0.1364, 0.8583, 0.3987], ["Si", 0.38, 0.6149, 0.4024], ["Si", 0.6352, 0.3614, 0.3912], ["Si", 0.8882, 0.1144, 0.3973], ["Si", 0.6227, 0.8749, 0.3931], ["Si", 0.8729, 0.6348, 0.3849], ["Si", 0.0023, 0.2472, 0.3523], ["Si", 0.2499, 0.9967, 0.3532], ["Si", 0.0089, 0.7564, 0.3481], ["Si", 0.2493, 0.4993, 0.3536], ["Si", 0.4996, 0.2467, 0.349], ["Si", 0.7528, 0.0007, 0.3509], ["Si", 0.4938, 0.7452, 0.353], ["Si", 0.7479, 0.4981, 0.3484], ["Si", 0.125, 0.125, 0.3065], ["Si", 0.375, 0.375, 0.3065], ["Si", 0.125, 0.625, 0.3065], ["Si", 0.375, 0.875, 0.3065], ["Si", 0.625, 0.125, 0.3065], ["Si", 0.875, 0.375, 0.3065], ["Si", 0.625, 0.625, 0.3065], ["Si", 0.875, 0.875, 0.3065], ["Si", 0.0, 0.0, 0.2627], ["Si", 0.25, 0.25, 0.2627], ["Si", 0.0, 0.5, 0.2627], ["Si", 0.25, 0.75, 0.2627], ["Si", 0.5, 0.0, 0.2627], ["Si", 0.75, 0.25, 0.2627], ["Si", 0.5, 0.5, 0.2627], ["Si", 0.75, 0.75, 0.2627], ["Si", 0.125, 0.375, 0.2189], ["Si", 0.375, 0.125, 0.2189], ["Si", 0.125, 0.875, 0.2189], ["Si", 0.375, 0.625, 0.2189], ["Si", 0.625, 0.375, 0.2189], ["Si", 0.875, 0.125, 0.2189], ["Si", 0.625, 0.875, 0.2189], ["Si", 0.875, 0.625, 0.2189], ["Si", 0.0, 0.25, 0.1751], ["Si", 0.25, 0.0, 0.1751], ["Si", 0.0, 0.75, 0.1751], ["Si", 0.25, 0.5, 0.1751], ["Si", 0.5, 0.25, 0.1751], ["Si", 0.75, 0.0, 0.1751], ["Si", 0.5, 0.75, 0.1751], ["Si", 0.75, 0.5, 0.1751], ["Si", 0.125, 0.125, 0.1314], ["Si", 0.375, 0.375, 0.1314], ["Si", 0.125, 0.625, 0.1314], ["Si", 0.375, 0.875, 0.1314], ["Si", 0.625, 0.125, 0.1314], ["Si", 0.875, 0.375, 0.1314], ["Si", 0.625, 0.625, 0.1314], ["Si", 0.875, 0.875, 0.1314], ["Si", 0.9961, 0.0, 0.0902], ["Si", 0.2483, 0.2519, 0.0882], ["Si", 0.9931, 0.5041, 0.0877], ["Si", 0.2482, 0.7546, 0.0886], ["Si", 0.4975, 0.005, 0.0846], ["Si", 0.744, 0.2547, 0.0855], ["Si", 0.5014, 0.4993, 0.0889], ["Si", 0.7519, 0.7525, 0.0868], ["Si", 0.1203, 0.3789, 0.0468], ["Si", 0.369, 0.1359, 0.04], ["Si", 0.114, 0.8745, 0.0463], ["Si", 0.3767, 0.6272, 0.0481], ["Si", 0.617, 0.3832, 0.0396], ["Si", 0.8775, 0.1253, 0.0467], ["Si", 0.6299, 0.8781, 0.0425], ["Si", 0.8734, 0.6278, 0.0407], ["Si", 0.0125, 0.2385, 0.0036], ["Si", 0.2066, 0.0289, 0.006], ["Si", 0.034, 0.7174, 0.9991], ["Si", 0.244, 0.509, 0.0066], ["Si", 0.4523, 0.3011, 0.9963], ["Si", 0.761, 0.0046, 0.0001], ["Si", 0.5169, 0.731, 0.004], ["Si", 0.7254, 0.5304, 0.9961], ["O", 0.868, 0.4788, 0.6279], ["N", 0.3879, 0.1944, 0.7741], ["Hf", 0.2529, 0.2133, 0.7301], ["Si", 0.3084, 0.4561, 0.8724], ["Si", 0.4836, 0.7237, 0.6847], ["N", 0.8134, 0.8216, 0.8804], ["O", 0.295, 0.3813, 0.709], ["O", 0.3206, 0.0715, 0.6953], ["O", 0.9456, 0.4018, 0.8867], ["O", 0.2346, 0.2126, 0.4837], ["O", 0.0434, 0.6199, 0.5437], ["O", 0.6462, 0.2342, 0.7758], ["Si", 0.1791, 0.7332, 0.7443], ["O", 0.7257, 0.695, 0.4738], ["N", 0.8311, 0.6812, 0.691], ["O", 0.2253, 0.4934, 0.9127], ["O", 0.7366, 0.2117, 0.5684], ["O", 0.2737, 0.567, 0.8387], ["O", 0.5307, 0.4299, 0.6778], ["O", 0.2781, 0.624, 0.757], ["O", 0.1338, 0.2475, 0.7816], ["O", 0.4312, 0.7995, 0.9685], ["O", 0.541, 0.0163, 0.7532], ["O", 0.9334, 0.3273, 0.5487], ["O", 0.8725, 0.698, 0.7952], ["Si", 0.2422, 0.4095, 0.5926], ["Hf", 0.7057, 0.5291, 0.6601], ["O", 0.7545, 0.2864, 0.6728], ["O", 0.6571, 0.799, 0.8188], ["O", 0.1063, 0.133, 0.5499], ["Si", 0.6421, 0.1701, 0.6668], ["O", 0.566, 0.0129, 0.5673], ["Si", 0.356, 0.6317, 0.8015], ["O", 0.2084, 0.7618, 0.5831], ["O", 0.3766, 0.7757, 0.8099], ["O", 0.0313, 0.51, 0.8033], ["O", 0.3463, 0.406, 0.9855], ["O", 0.5974, 0.6758, 0.6566], ["Si", 0.0207, 0.021, 0.535], ["O", 0.0139, 0.1683, 0.8506], ["O", 0.8458, 0.1138, 0.7366], ["Si", 0.6741, 0.7589, 0.8715], ["Hf", 0.0407, 0.3536, 0.8346], ["N", 0.701, 0.0325, 0.6715], ["Hf", 0.3474, 0.1666, 0.8359], ["O", 0.6691, 0.4124, 0.8335], ["O", 0.7723, 0.5487, 0.5394], ["O", 0.9918, 0.7633, 0.9472], ["Si", 0.7997, 0.988, 0.7081], ["O", 0.2711, 0.779, 0.9059], ["Hf", 0.5132, 0.8685, 0.7851], ["O", 0.4808, 0.975, 0.4841], ["O", 0.6191, 0.6341, 0.9832], ["Si", 0.0484, 0.0233, 0.6761], ["O", 0.8903, 0.2923, 0.7955], ["Si", 0.5198, 0.9748, 0.8861], ["N", 0.5548, 0.2192, 0.6225], ["Si", 0.1876, 0.656, 0.5463], ["O", 0.9432, 0.2957, 0.9623], ["Si", 0.599, 0.1618, 0.5742], ["O", 0.029, 0.9181, 0.5719], ["Si", 0.9594, 0.762, 0.68], ["O", 0.0274, 0.6743, 0.8645], ["O", 0.4119, 0.8481, 0.6699], ["O", 0.096, 0.6063, 0.4506], ["Si", 0.529, 0.1634, 0.7529], ["O", 0.2283, 0.9403, 0.9647], ["O", 0.5677, 0.8368, 0.8951], ["N", 0.7417, 0.2694, 0.9093], ["O", 0.5499, 0.7433, 0.7341], ["O", 0.794, 0.4817, 0.9523], ["Hf", 0.7457, 0.6846, 0.7452], ["O", 0.2544, 0.8577, 0.7307], ["Si", 0.1056, 0.8423, 0.6086], ["Hf", 0.682, 0.2287, 0.8443], ["O", 0.4756, 0.9942, 0.8368], ["O", 0.0103, 0.9593, 0.8988], ["O", 0.771, 0.0643, 0.8259], ["Si", 0.38, 0.4665, 0.6789], ["O", 0.0043, 0.141, 0.6475], ["O", 0.8708, 0.4949, 0.4673], ["Si", 0.7426, 0.5534, 0.489], ["O", 0.6314, 0.121, 0.4466], ["O", 0.0594, 0.9744, 0.487], ["Si", 0.2389, 0.1762, 0.5343], ["O", 0.0069, 0.9693, 0.8132], ["Si", 0.0097, 0.6533, 0.8134], ["O", 0.2536, 0.5297, 0.5611], ["Si", 0.5666, 0.5086, 0.8472], ["O", 0.8341, 0.9354, 0.9605], ["Si", 0.0704, 0.0323, 0.8586], ["O", 0.4557, 0.4599, 0.8788], ["O", 0.114, 0.1361, 0.9877], ["O", 0.4923, 0.5645, 0.8046], ["O", 0.3791, 0.6144, 0.6849], ["Si", 0.8391, 0.2233, 0.5312], ["O", 0.8736, 0.8687, 0.4498], ["O", 0.0039, 0.7489, 0.6297], ["Hf", 0.9876, 0.1335, 0.7776], ["O", 0.2439, 0.7101, 0.5005], ["Hf", 0.9249, 0.5009, 0.5668], ["O", 0.5442, 0.2111, 0.7044], ["O", 0.2745, 0.2924, 0.5627], ["O", 0.7667, 0.8869, 0.75], ["Hf", 0.1433, 0.6559, 0.9133], ["N", 0.9362, 0.9195, 0.6898], ["O", 0.1034, 0.7467, 0.7891], ["O", 0.0944, 0.0895, 0.7226], ["Si", 0.8553, 0.363, 0.9266], ["O", 0.5109, 0.2544, 0.9502], ["N", 0.1442, 0.6149, 0.981], ["Si", 0.2919, 0.9289, 0.6848], ["O", 0.7858, 0.2655, 0.4848], ["O", 0.7235, 0.4952, 0.7303], ["O", 0.8879, 0.0832, 0.5277], ["Hf", 0.8285, 0.9009, 0.8161], ["Hf", 0.9559, 0.3166, 0.6501], ["O", 0.6768, 0.1159, 0.9807], ["O", 0.404, 0.9915, 0.9174], ["O", 0.6404, 0.6165, 0.8735], ["Si", 0.4692, 0.0505, 0.5287], ["Si", 0.5174, 0.3727, 0.6258], ["O", 0.2157, 0.0418, 0.8543], ["O", 0.5048, 0.2274, 0.8553], ["O", 0.6098, 0.491, 0.477], ["O", 0.6232, 0.0739, 0.9003], ["N", 0.3646, 0.4157, 0.6267], ["N", 0.1633, 0.9335, 0.6507], ["Si", 0.6387, 0.1849, 0.9366], ["O", 0.6244, 0.4574, 0.6064], ["O", 0.3254, 0.0556, 0.5413], ["Si", 0.9064, 0.8698, 0.9209], ["O", 0.3937, 0.3738, 0.4539], ["O", 0.5161, 0.1967, 0.5309], ["O", 0.2479, 0.3276, 0.8537], ["Si", 0.3356, 0.8733, 0.9385], ["Hf", 0.7892, 0.3218, 0.7392], ["O", 0.9593, 0.3445, 0.7106], ["O", 0.0787, 0.7054, 0.7073], ["O", 0.1044, 0.3985, 0.6152]]}, "structure_after_r2scan": {"lattice_angstrom": [[10.88, 0.0, 0.0], [0.0, 10.88, 0.0], [0.0, 0.0, 31.059]], "sites_fractional": [["Si", 0.9899, 0.962, 0.4385], ["Si", 0.2822, 0.2816, 0.4388], ["Si", 0.9828, 0.5242, 0.4318], ["Si", 0.2153, 0.7004, 0.4465], ["Si", 0.5236, 0.0251, 0.4349], ["Si", 0.7386, 0.2215, 0.4357], ["Si", 0.5056, 0.467, 0.4379], ["Si", 0.7724, 0.7744, 0.4305], ["Si", 0.1185, 0.376, 0.3987], ["Si", 0.3752, 0.131, 0.3944], ["Si", 0.1366, 0.8609, 0.398], ["Si", 0.3793, 0.6175, 0.4022], ["Si", 0.6338, 0.3639, 0.3912], ["Si", 0.888, 0.1168, 0.3965], ["Si", 0.621, 0.8774, 0.3929], ["Si", 0.8713, 0.6371, 0.3843], ["Si", 0.0029, 0.2489, 0.3518], ["Si", 0.2506, 0.9982, 0.3524], ["Si", 0.0092, 0.7572, 0.3476], ["Si", 0.2493, 0.5003, 0.3534], ["Si", 0.5004, 0.2481, 0.3484], ["Si", 0.7528, 0.0016, 0.3506], ["Si", 0.4943, 0.746, 0.3525], ["Si", 0.7478, 0.4984, 0.3481], ["Si", 0.125, 0.125, 0.3065], ["Si", 0.375, 0.375, 0.3065], ["Si", 0.125, 0.625, 0.3065], ["Si", 0.375, 0.875, 0.3065], ["Si", 0.625, 0.125, 0.3065], ["Si", 0.875, 0.375, 0.3065], ["Si", 0.625, 0.625, 0.3065], ["Si", 0.875, 0.875, 0.3065], ["Si", 0.0, 0.0, 0.2627], ["Si", 0.25, 0.25, 0.2627], ["Si", 0.0, 0.5, 0.2627], ["Si", 0.25, 0.75, 0.2627], ["Si", 0.5, 0.0, 0.2627], ["Si", 0.75, 0.25, 0.2627], ["Si", 0.5, 0.5, 0.2627], ["Si", 0.75, 0.75, 0.2627], ["Si", 0.125, 0.375, 0.2189], ["Si", 0.375, 0.125, 0.2189], ["Si", 0.125, 0.875, 0.2189], ["Si", 0.375, 0.625, 0.2189], ["Si", 0.625, 0.375, 0.2189], ["Si", 0.875, 0.125, 0.2189], ["Si", 0.625, 0.875, 0.2189], ["Si", 0.875, 0.625, 0.2189], ["Si", 0.0, 0.25, 0.1751], ["Si", 0.25, 0.0, 0.1751], ["Si", 0.0, 0.75, 0.1751], ["Si", 0.25, 0.5, 0.1751], ["Si", 0.5, 0.25, 0.1751], ["Si", 0.75, 0.0, 0.1751], ["Si", 0.5, 0.75, 0.1751], ["Si", 0.75, 0.5, 0.1751], ["Si", 0.125, 0.125, 0.1314], ["Si", 0.375, 0.375, 0.1314], ["Si", 0.125, 0.625, 0.1314], ["Si", 0.375, 0.875, 0.1314], ["Si", 0.625, 0.125, 0.1314], ["Si", 0.875, 0.375, 0.1314], ["Si", 0.625, 0.625, 0.1314], ["Si", 0.875, 0.875, 0.1314], ["Si", 0.9961, 0.9993, 0.0899], ["Si", 0.2481, 0.2513, 0.0877], ["Si", 0.9944, 0.5024, 0.0872], ["Si", 0.2492, 0.7536, 0.0884], ["Si", 0.4982, 0.0047, 0.0844], ["Si", 0.7441, 0.2537, 0.0853], ["Si", 0.5015, 0.4995, 0.0885], ["Si", 0.7525, 0.752, 0.0866], ["Si", 0.1197, 0.3767, 0.0453], ["Si", 0.3694, 0.1348, 0.0393], ["Si", 0.1141, 0.8726, 0.0462], ["Si", 0.377, 0.627, 0.0472], ["Si", 0.6171, 0.3816, 0.039], ["Si", 0.8772, 0.1246, 0.0459], ["Si", 0.6299, 0.8771, 0.0419], ["Si", 0.8738, 0.6265, 0.0403], ["Si", 0.013, 0.2344, 0.0022], ["Si", 0.2075, 0.0258, 0.0058], ["Si", 0.0343, 0.7166, 0.9986], ["Si", 0.2448, 0.5077, 0.0058], ["Si", 0.4521, 0.3004, 0.9959], ["Si", 0.7613, 0.0031, 0.9994], ["Si", 0.5192, 0.7289, 0.0031], ["Si", 0.7263, 0.5282, 0.996], ["O", 0.8662, 0.4847, 0.6257], ["N", 0.3858, 0.1957, 0.7717], ["Hf", 0.2525, 0.2181, 0.7275], ["Si", 0.3059, 0.4583, 0.8699], ["Si", 0.4823, 0.7297, 0.6824], ["N", 0.8126, 0.8231, 0.8784], ["O", 0.2939, 0.3871, 0.7071], ["O", 0.3187, 0.0762, 0.6927], ["O", 0.9437, 0.4029, 0.8855], ["O", 0.2305, 0.2168, 0.4822], ["O", 0.0418, 0.6268, 0.5419], ["O", 0.645, 0.2356, 0.7736], ["Si", 0.1767, 0.7372, 0.7418], ["O", 0.7223, 0.7002, 0.4724], ["N", 0.829, 0.6878, 0.6884], ["O", 0.2218, 0.4936, 0.9101], ["O", 0.7308, 0.2169, 0.5656], ["O", 0.2717, 0.5668, 0.8355], ["O", 0.5285, 0.4355, 0.6761], ["O", 0.2749, 0.6273, 0.7543], ["O", 0.1359, 0.2488, 0.7798], ["O", 0.4374, 0.795, 0.9658], ["O", 0.5409, 0.0183, 0.7511], ["O", 0.9279, 0.3335, 0.5479], ["O", 0.8722, 0.7014, 0.7927], ["Si", 0.241, 0.4174, 0.5903], ["Hf", 0.7042, 0.5346, 0.6579], ["O", 0.751, 0.2924, 0.6714], ["O", 0.6571, 0.802, 0.8161], ["O", 0.1013, 0.1417, 0.5485], ["Si", 0.6392, 0.1762, 0.6647], ["O", 0.5602, 0.0189, 0.5655], ["Si", 0.3535, 0.6332, 0.7987], ["O", 0.2069, 0.7696, 0.5807], ["O", 0.3747, 0.7769, 0.8077], ["O", 0.0291, 0.5126, 0.8012], ["O", 0.3468, 0.4057, 0.9839], ["O", 0.5952, 0.6804, 0.6543], ["Si", 0.0177, 0.0286, 0.533], ["O", 0.0125, 0.1709, 0.8485], ["O", 0.847, 0.1195, 0.7343], ["Si", 0.674, 0.76, 0.8689], ["Hf", 0.039, 0.3571, 0.8334], ["N", 0.6998, 0.0395, 0.6699], ["Hf", 0.343, 0.1695, 0.8334], ["O", 0.6654, 0.4121, 0.831], ["O", 0.768, 0.5572, 0.5389], ["O", 0.991, 0.7631, 0.946], ["Si", 0.7992, 0.9936, 0.7061], ["O", 0.2703, 0.7742, 0.9053], ["Hf", 0.5106, 0.8718, 0.7837], ["O", 0.4737, 0.9805, 0.4825], ["O", 0.6212, 0.6322, 0.982], ["Si", 0.0469, 0.0295, 0.6734], ["O", 0.8929, 0.2962, 0.7927], ["Si", 0.5164, 0.975, 0.8843], ["N", 0.552, 0.225, 0.6204], ["Si", 0.1862, 0.6636, 0.5439], ["O", 0.9451, 0.2905, 0.96], ["Si", 0.5936, 0.1674, 0.5718], ["O", 0.0257, 0.9256, 0.57], ["Si", 0.9578, 0.7682, 0.6774], ["O", 0.0275, 0.6778, 0.8623], ["O", 0.4099, 0.8534, 0.6671], ["O", 0.0948, 0.6102, 0.4501], ["Si", 0.5275, 0.1654, 0.7505], ["O", 0.2319, 0.9338, 0.9654], ["O", 0.5667, 0.8375, 0.892], ["N", 0.7402, 0.2689, 0.9078], ["O", 0.548, 0.7492, 0.7316], ["O", 0.7959, 0.479, 0.9522], ["Hf", 0.7452, 0.6898, 0.7431], ["O", 0.2522, 0.8618, 0.7281], ["Si", 0.1034, 0.8489, 0.6059], ["Hf", 0.6774, 0.2294, 0.8431], ["O", 0.4731, 0.9957, 0.8349], ["O", 0.0075, 0.9613, 0.897], ["O", 0.7701, 0.0673, 0.8242], ["Si", 0.3781, 0.4728, 0.6769], ["O", 0.0029, 0.1483, 0.6454], ["O", 0.8714, 0.5024, 0.4682], ["Si", 0.7394, 0.5598, 0.4881], ["O", 0.633, 0.1209, 0.4474], ["O", 0.0581, 0.9822, 0.4853], ["Si", 0.2346, 0.1827, 0.5328], ["O", 0.0063, 0.9725, 0.8109], ["Si", 0.0089, 0.6562, 0.8113], ["O", 0.2528, 0.5378, 0.5592], ["Si", 0.5636, 0.5101, 0.8443], ["O", 0.8342, 0.9346, 0.9594], ["Si", 0.068, 0.0344, 0.8569], ["O", 0.4531, 0.4625, 0.8762], ["O", 0.1139, 0.1309, 0.9864], ["O", 0.49, 0.5657, 0.8015], ["O", 0.3775, 0.6208, 0.6827], ["Si", 0.8353, 0.2291, 0.5293], ["O", 0.8744, 0.8707, 0.4492], ["O", 0.0023, 0.755, 0.6271], ["Hf", 0.9891, 0.1371, 0.7752], ["O", 0.2435, 0.7169, 0.4985], ["Hf", 0.9219, 0.5084, 0.5644], ["O", 0.5395, 0.2144, 0.7021], ["O", 0.2718, 0.3003, 0.5604], ["O", 0.7691, 0.892, 0.7481], ["Hf", 0.1396, 0.6551, 0.9125], ["N", 0.935, 0.9258, 0.6871], ["O", 0.1019, 0.75, 0.7867], ["O", 0.0939, 0.094, 0.7199], ["Si", 0.8551, 0.3611, 0.9257], ["O", 0.5095, 0.2529, 0.9495], ["N", 0.1448, 0.615, 0.9802], ["Si", 0.2897, 0.9337, 0.6822], ["O", 0.7851, 0.2717, 0.4827], ["O", 0.7238, 0.5008, 0.7281], ["O", 0.8843, 0.0892, 0.526], ["Hf", 0.8283, 0.9049, 0.8141], ["Hf", 0.9566, 0.3244, 0.6475], ["O", 0.6764, 0.112, 0.9786], ["O", 0.4011, 0.9879, 0.9157], ["O", 0.6389, 0.6179, 0.87], ["Si", 0.4628, 0.0556, 0.527], ["Si", 0.515, 0.3785, 0.6239], ["O", 0.2133, 0.0435, 0.8526], ["O", 0.4999, 0.229, 0.8529], ["O", 0.6075, 0.4955, 0.4764], ["O", 0.6184, 0.0761, 0.8981], ["N", 0.3627, 0.4222, 0.6247], ["N", 0.1615, 0.9396, 0.648], ["Si", 0.6372, 0.1844, 0.9355], ["O", 0.6225, 0.4624, 0.6045], ["O", 0.3198, 0.0616, 0.5406], ["Si", 0.9056, 0.8697, 0.9196], ["O", 0.3923, 0.3768, 0.4541], ["O", 0.5094, 0.202, 0.5289], ["O", 0.2453, 0.3299, 0.8513], ["Si", 0.3367, 0.8683, 0.9378], ["Hf", 0.7888, 0.3269, 0.7374], ["O", 0.9577, 0.3508, 0.708], ["O", 0.077, 0.7107, 0.7044], ["O", 0.1039, 0.4064, 0.6132]]}, "definitions": "The barrier for holes is the channel's valence edge less the insulator's, and that for electrons is the insulator's conduction edge less the channel's. By our own rule, the glass's valence edge passes over one filled level for every 20 anions, which in oxides usually puts it 0.2 to 0.7 eV under the highest, and with nitrogen can put it further. Its conduction edge passes over up to as many empty levels that are spread over fewer than ten atoms.", "run_times": ["r²SCAN and HSE06 on the channel's crystal in our DFT code (8 atoms): 26 s on 16 vCPUs (Intel Xeon).", "melt, quench and vibrations of the glass with PET-MAD, 6 runs (116 atoms): 943 to 2,788 s each on 4 vCPUs (AMD EPYC, Intel Xeon).", "r²SCAN relaxation of the glass in our DFT code, 6 runs (116 atoms): 164 to 532 s each on 16 vCPUs (AMD EPYC, Intel Xeon).", "levels of the glass in our DFT code, once with HSE06 and twice with dielectric-dependent PBE0, 6 runs (116 atoms): 365 to 622 s each on 16 vCPUs (AMD EPYC, Intel Xeon).", "melt and quench of the insulator on the channel with PET-MAD, 10 runs (228 atoms): 996 to 1,320 s each on 16 vCPUs (AMD EPYC).", "r²SCAN relaxation of the stack in our DFT code, 10 runs (228 atoms): 113 to 448 s each on 16 vCPUs (Intel Xeon)."]}